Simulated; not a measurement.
{"formula": "HfO2", "space_group": "P2_1/c", "property": "point defect", "of": {"defect": "Sc on Hf's site"}, "method": {"name": "r²SCAN supercell at one k-point, searched from several starting structures in PBEsol, relaxed in VASP, given its energies by single points in our DFT code, corrected for its size, and set against HSE06's band edges, with VASP's changes of energy in a larger supercell of 144 atoms", "program": "VASP 6.6.1 for the supercells' structures, with our DFT code for their energies, our DFT code for the band edges and the permittivity, and pydefect 0.10.1 for the correction", "known_error": "Twenty-four acceptors' levels were 0.26 eV from measured ones on average, and mostly too deep, and localised holes were up to 0.8 eV too deep; formation energies were 0.5 eV off for Schottky and Frenkel pairs, nearly all in halides, and a like calculation of neutral oxygen vacancies was 0.8 eV off; those tests had no larger supercell, with which 21 acceptors' error fell from 0.22 to 0.16 eV. All those tests but the oxygen vacancies' had VASP's energies for the supercells, and not our DFT code's. The cells weren't relaxed again in our DFT code, which would usually change the energies only slightly. A capture's relaxation and emission peak are more sensitive to that."}, "notes": ["Charges from +3 to −1 were calculated, in a supercell of 72 atoms whose images lie 9.5 Å apart. There, at one mean-value k-point, away from Γ, VASP relaxed 51 defect structures with PBEsol, and then, with r²SCAN, the best at each charge that the defect held. A relaxation stops, often at its first step in the second functional, once it is predicted to gain under 4 meV more in the first or 8 meV in the second, and that gain is counted. One that runs out of steps may have up to 50 meV left. The size correction (after Kumagai and Oba) uses a static permittivity of 15 to 20 by axis.", "Where Sc has a partly filled d or f shell, its levels are less sure, since r²SCAN misplaces such a shell.", "The remaining notes are on the crystal's structure and ground state.", "The gap in r²SCAN is typically 20 to 30% too narrow, by our tests."], "caution": "Some of these results are doubtful; see the notes after them.", "structure": {"cell": {"a": 5.115, "b": 5.181, "c": 5.296, "beta": 99.48}, "sites": [["Hf", "4e", 0.2238, 0.0419, 0.2918], ["O", "4e", 0.0519, 0.7424, 0.5216], ["O", "4e", 0.4302, 0.1667, 0.6556]], "relaxed_in": "r²SCAN", "starting_structure": "a measured one from the Crystallography Open Database"}, "values": {"host_band_gap_eV": 5.69, "stable_charges": [1, 0, -1], "transition_levels": [{"charges": "+1/0", "above_valence_band_eV": null, "below_conduction_band_eV": null}, {"charges": "0/-1", "above_valence_band_eV": 0.82, "below_conduction_band_eV": 4.87, "kind": "hole localised at the defect"}], "formation_energy_with_fermi_level_at_valence_band_top_eV": {"+1": 0.94, "0": 1.64, "-1": 2.46}, "formation_energy_with_fermi_level_in_mid_gap_eV": -0.39, "growth_for_these_energies": {"favours_the_defect": "most", "chemical_potentials_from_elements_at_0_K_eV": {"Sc": -7.99, "Hf": -9.21}, "in_equilibrium_with": ["O₂ gas at 1000 K and 1 bar", "solid Sc₂O₃ from the Materials Project"]}, "unpaired_electrons": {"+1": 0, "0": 1, "-1": 0}, "capture_of_a_carrier": {"charge_before": 0, "captures": "electron", "zero_phonon_line_eV": 4.87, "relaxation_energy_eV": 1.07, "mean_phonon_energy_meV": 51, "huang_rhys_factor": 21.3, "classical_barrier_to_nonradiative_capture_eV": 3.35, "emission_peak_if_radiative_eV": 3.8, "emission_width_at_300_K_eV": 0.63}}, "ground_state": {"method": "r²SCAN", "program": "our DFT code", "energy_above_hull_meV_per_atom": 0, "magnetic_order": "none"}, "notes_on_the_results": {"notes": ["Aligned by the mean electrostatic potential, HSE06's valence-band top lies 0.69 eV below r²SCAN's, and its conduction-band bottom 0.45 eV above r²SCAN's, whose gap is 4.55 eV with the supercell's settings. These values leave out spin–orbit coupling, which hardly changes the ground state's gap. Unless it is said below, a deep level stays put while those edges move, so its depth changes by that edge's shift.", "The formation energies and levels are from single points in our DFT code with r²SCAN, at the same k-point, on the structures that VASP relaxed: the perfect cell's and the defect's at charges of +3, +2, +1 and −1, and also as the trapped hole distorts it. The elements' energies are our DFT code's too, as the chemical potentials are. The structures, the spins, the orbitals that decide which states count, the changes in the larger supercell and the relaxation that follows a capture are VASP's. So are r²SCAN's own gap and band edges above, and the energy by which the perfect crystal traps a carrier, which therefore compares only roughly with the energies here.", "With r²SCAN, VASP also relaxed the states that are stable or nearly so in a larger supercell, of 144 atoms whose images lie 12.4 Å apart, and corrected them likewise. That changed their energies by +0.06 eV at +1, +0.01 eV at 0 with the hole trapped and +0.01 eV at −1. The results include those changes, while the structures, the relaxation that follows a capture and any other state's energy are the first cell's. Counting from the valence-band top, the first cell alone gave (+1/0) unsettled at 0.74 eV; (0/−1) at 0.82 eV.", "The level (+1/0) isn't settled, since if the localised hole comes out too deep, it comes out too near the valence band. The crossing (+1/−1) doesn't depend on that, and lies 0.76 eV above the valence-band top. At the level (0/−1) the hole is localised on a single O (one with 2 Hf and 1 Sc neighbours). Its energy is taken from the orbital that it empties, in the distorted cell with that orbital filled, since r²SCAN would spread it out, and moves with the valence-band top from r²SCAN to HSE06.", "At a charge of −1, it has 7 O at 2.06 to 2.32 Å, where Hf had 7 O at 2.04 to 2.25 Å. At a charge of +1, it has 7 O at 2.06 to 2.27 Å, where Hf had 7 O at 2.04 to 2.25 Å, and one O atom has moved 0.9 Å off its site. At a charge of 0 the defect has the localised hole. 68% of its orbital is on one O. The O's 2 bonds to Hf, of 2.02 to 2.09 Å, lengthen by 0.11 Å, and its bond to Sc, of 2.06 Å, lengthens by 0.12 Å.", "At a charge of 0 the defect can capture an electron from the conduction-band bottom, which frees 4.87 eV. The atoms then move, by 2.6 amu^½ Å in mass-weighted distance, and give 1.07 eV to phonons, so the emission peaks at 3.80 eV. Of that relaxation, 0.35 eV is the correction for the cell's size, mostly for the ions' polarisation beyond it. The motion and its forces are only those within the cell. By the forces that set off that motion, the phonons' mean energy is 51 meV, and so the Huang–Rhys factor is 21. That makes the band 0.55 eV wide at half its height in the cold, and 0.63 eV at 300 K. The two states' parabolas cross 3.4 eV up, which is the classical barrier to capture without light. Any error in HSE06's gap passes into these energies. Stiff modes rule the phonons' mean energy, so the Huang–Rhys factor is a lower bound. In our tests in GaN, this method's emission peaks were 0.15 to 0.9 eV too low.", "By this method a hole also traps itself in the perfect crystal, by 0.40 eV, so no more than the rest of its depth binds it to the defect.", "These numbers aren't settled, and are only for information. Counted from the valence-band top, the runs put the level (+1/0) at 0.70 eV.", "O₂ is taken as no richer than at 1000 K and 1 bar, and all else is at 0 K. With the Fermi level less than 3.23 eV below the conduction-band bottom its energy is below zero, so it would form until it had pushed the Fermi level back.", "The charge 0 is stable by only 0.06 eV, which is within this method's error, so it may not be stable at all. This Sc has no valence electron left to give once the defect's charge is −1, so at +1 the further holes are on the host's atoms, some of which may have formed a new bond. Only the nearest neighbours are listed, so longer bonds may be left out. HSE06 often makes so wide a gap too narrow, by a few tenths of an eV or, in the widest, by over 2 eV, so levels may lie further from one edge or both than is given, and one just inside the true gap may be missed. The edges' error also passes into the formation energies of charged states, and of those with a shallow or localised carrier."]}, "run_times": {"this_property": ["Our DFT code, r²SCAN single point, 7 runs: from 15 s (12 atoms, 72 k-points) to 2.2 min (72 atoms, 1 k-point, spin-polarised, charged cell) on 4 vCPUs (Intel Xeon), summing to 5.3 min.", "Our DFT code, HSE06 single point with band energies (12 atoms, 40 k-points, bands at 5 k-points): 63 s on 16 vCPUs (Intel Xeon).", "Our DFT code, r²SCAN single point with band energies, 2 runs (12 atoms, 126 k-points): 9 s (bands at 16 k-points) and 15 s (bands at 4 k-points) on 4 vCPUs (Intel Xeon).", "Our DFT code, r²SCAN DFPT Γ-point phonons, permittivity and Born charges with their ground state (12 atoms, 72 k-points, further k-points of its own for the field's response): 29 s on 16 vCPUs (Intel Xeon).", "pydefect, finite-size charge corrections, 65 runs: 2 to 5 s each on 4 vCPUs, summing to 2.5 min.", "Its runs, timed or not, include those on the perfect crystal, and any on an element, but not those behind its hull of competing phases."]}}